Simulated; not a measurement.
{"formula": "RbKCrS3", "space_group": "C2/c", "property": "magnetic ground state among collinear orders", "method": {"name": "r²SCAN+rVV10", "program": "dft", "known_error": "On insulators without a U in our tests, it told rightly whether a magnet has a net moment or is an antiferromagnet in 124 of 135, missed measured ordered moments by 0.4 μB on average, and gave an order to 9 of 22 that really have none. Its competing phases and elements may have used any of our builds. Put on one zero, their energies agreed within 0.13 meV per atom in nine of ten, but about one magnetic run in fifty ended in another state."}, "notes": ["The moments are spins alone, and a site's is that within a sphere whose radius is about 0.4 of its atom's shortest bond.", "A label such as S1 counts that element's sites, in the structure's order.", "Without a U, the gap in r²SCAN+rVV10 of a compound with moments on an open d shell can be several times too narrow."], "caution": "Some of these results are doubtful; see the notes after them.", "values": {"magnetic_order": "ferromagnetic", "kind_of_order_is_decided_in_this_method": false, "net_moment_μB_per_formula_unit": 2.0, "magnetisation_T": 0.15, "site_moments_μB": {"Cr": 2.01, "S1": -0.07, "S2": -0.08}, "list_of_orders": [{"order": "parallel spins", "energy_meV_per_magnetic_atom": 0}, {"order": "spins opposed in none of the Cr–Cr pairs at 3.45 Å, all at 7.00 Å and half at 7.24 Å", "energy_meV_per_magnetic_atom": 0.3}, {"order": "spins opposed in none of the Cr–Cr pairs at 3.45 Å, none at 7.00 Å and all at 7.24 Å", "energy_meV_per_magnetic_atom": 0.3}, {"order": "spins opposed in 1/4 of the Cr–Cr pairs at 3.45 Å, 1/4 at 7.00 Å and all at 7.24 Å", "energy_meV_per_magnetic_atom": 10.6}, {"order": "spins opposed in all of the Cr–Cr pairs at 3.45 Å, none at 7.00 Å and half at 7.24 Å", "energy_meV_per_magnetic_atom": 48}]}, "structure": {"cell": {"a": 7.05, "b": 14.393, "c": 6.468, "beta": 106.11}, "sites": [["Rb", "4e", 0, 0.2494, 0.25], ["K", "4e", 0, 0.5981, 0.25], ["Cr", "4e", 0, 0.9581, 0.25], ["S", "4e", 0, 0.8053, 0.25], ["S", "8f", 0.2042, 0.0429, 0.5048]], "relaxed_in": "r²SCAN+rVV10", "starting_structure": "a calculated one from the Alexandria database"}, "ground_state": {"method": "r²SCAN+rVV10", "program": "dft", "energy_above_hull_meV_per_atom": 78}, "notes_on_the_results": {"notes": ["By their coarse meshes of k-points, the list's energies can be several meV off.", "The magnetic order is undecided, since the lowest states are too close to rank with confidence. One of them has opposed spins and no net moment, and the values are for another.", "This is the lowest state found from 11 collinear starts. The list's distances and energies, per Cr, are from rougher runs with fewer k-points, on the structure relaxed from parallel spins. With the full k-points, and relaxed only where that promised a gain, the best other state lies 0.3 meV per Cr higher. The gap depends on the order: in r²SCAN+rVV10 and on the same k-points, another state, with opposed spins and no net moment, has a gap that is 0.07 eV wider. The list leaves out further states, from +21 up."]}}